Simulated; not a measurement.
{"formula": "AgGaTe2", "space_group": "I-42d", "property": "the optical frequencies, with the atoms that move in each", "method": {"name": "lattice dynamics at Γ, starting from the crystal as relaxed in revPBE", "program": "our DFT code", "run_in": "revPBE", "as_run": ["Our DFT code calculated the vibrations at Γ by perturbation theory in revPBE, for the relaxed crystal."], "in_general": "The harmonic frequencies at the zone centre of the primitive cell are calculated in the ground state's own method and magnetic order, for a metal or an insulator. They leave out the longitudinal shift, anharmonicity and the rest of the zone, so they can't show that a crystal is stable. Against 15 or more crystals' measurements, r²SCAN's and HSE06's highest frequency was typically 2 or 3% off, more if soft. Our DFT code gives the force constants, or VASP the forces on displaced atoms, from which our own scripts take them. The scripts impose the crystal's symmetry and the acoustic sum rule, and find the modes."}, "notes": ["Our DFT code calculated the vibrations at Γ by perturbation theory in revPBE, for the relaxed crystal."], "structure": {"cell": {"a": 6.483, "c": 12.424}, "sites": [["Ag", "4a", 0, 0, 0], ["Ga", "4b", 0, 0, 0.5], ["Te", "8d", 0.2683, 0.25, 0.125]], "relaxed_in": "revPBE", "starting_structure": "a measured one from the Crystallography Open Database"}, "values": {"lowest_optical_vibration_at_Γ_in_cm⁻¹": 31, "highest_vibration_at_Γ_without_the_longitudinal_shift_in_cm⁻¹": 185}, "notes_on_the_results": {"notes": ["Optical vibrations at Γ in cm⁻¹, each with the element that has the largest share of its kinetic energy: 31 (×2, 57% Ag), 49 (45% Ag), 54 (69% Ag), 63 (×2, 45% Te), 100 (×2, 56% Ag), 110 (100% Te), 114 (100% Te), 116 (57% Te), 118 (66% Te), 119 (×2, 62% Te), 125 (100% Te), 173 (×2, 60% Ga), 175 (57% Ga), 183 (79% Ga), 185 (×2, 77% Ga). In a polar crystal these are the transverse frequencies.", "Each element's frequency in cm⁻¹, if one of its atoms moved in every primitive cell, all in step, with the other atoms held, as a root mean square over sites and directions: Ag 78, Ga 153 and Te 111. The root mean square of all the frequencies at Γ, with the three acoustic ones as zero, is 116 cm⁻¹."]}, "run_times": {"this_calculation": ["Our DFT code, revPBE DFPT Γ-point phonons with their ground state, 2 runs (8 atoms): 44 s (147 k-points) and 14 min (600 k-points) on 16 vCPUs."]}}